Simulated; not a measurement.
{"formula": "K2Zr(PO4)2", "space_group": "P-3", "property": "orbital make-up of the electronic states", "method": {"name": "r²SCAN, with Löwdin's projections of the states", "program": "our DFT code", "known_error": "In our tests on 61 crystals, our DFT code and VASP agreed within 0.05 eV on a centre and 1 point on a share nine times in ten, but another choice of orbitals often changes a share by 10 to 60% of itself, and typically moves a centre by 0.1 eV, or by 0.3 for an early metal's d and 0.7 for a metal's p."}, "notes": ["Our DFT code projects the states on free atoms' orbitals, made orthogonal by Löwdin's method, and our own script averages over energy, so counts and shares are approximate.", "A shell's centre is the mean energy of the middle 80% of its filled states, over all its element's atoms, and its marks are the means around their 10% and 90% points. Its count includes its share of the bonds, so a formally empty shell has one too.", "What a shell has below the lowest energy that is counted, as in the 2s bands of N, O and F, is left out, so its count can be short.", "Energies are from the valence-band top, and states are counted down to −12 eV, or −17 for K 3p. A shell may have gaps between its marks, so its centre is a mean and needn't be a level. Weight in a distant band can pull a mark far out, and the centre too.", "The shares of the highest filled and the lowest empty state are means over any states that are degenerate with them. Those within 0.3 eV can differ, since a flatter band nearby can outweigh that state.", "The rest of the states lies in shells that aren't named, such as most elements' outer s, or in no orbital, as between the atoms. Most metals' empty p shells aren't projected on, so their neighbours' counts and shares take in part of that weight.", "The remaining notes are on the crystal's structure and ground state.", "The gap in r²SCAN is typically 20 to 30% too narrow, by our tests."], "values": {"filled_shells": {"K 3p": {"electrons_per_atom": 6.0, "centre_eV": -11.14, "lower_mark_eV": -11.2, "upper_mark_eV": -11.1}, "Zr 4d": {"electrons_per_atom": 1.7, "centre_eV": -3.79, "lower_mark_eV": -7.1, "upper_mark_eV": -1.0}, "P 3p": {"electrons_per_atom": 1.0, "centre_eV": -4.62, "lower_mark_eV": -5.9, "upper_mark_eV": -2.2}, "O 2p": {"electrons_per_atom": 5.0, "centre_eV": -2.33, "lower_mark_eV": -5.8, "upper_mark_eV": -0.2}}, "shares_within_0.3_eV_of_the_valence_band_top_percent": {"O 2p": 97, "Zr 4d": 1, "the rest": 2}, "shares_within_0.3_eV_of_the_conduction_band_bottom_percent": {"Zr 4d": 81, "O 2p": 11, "P 3p": 3, "the rest": 5}, "shares_of_the_highest_filled_state_percent": {"O 2p": 98, "Zr 4d": 1, "the rest": 1}, "shares_of_the_lowest_empty_state_percent": {"Zr 4d": 80, "O 2p": 9, "P 3p": 4, "the rest": 7}}, "structure": {"cell": {"a": 5.177, "c": 9.034}, "sites": [["K", "2d", "1/3", "2/3", 0.3491], ["Zr", "1a", 0, 0, 0], ["P", "2d", "1/3", "2/3", 0.8058], ["O", "2d", "1/3", "2/3", 0.6386], ["O", "6g", 0.0873, 0.3614, 0.8652]], "relaxed_in": "r²SCAN", "starting_structure": "a calculated one from the Materials Project"}, "ground_state": {"method": "r²SCAN", "program": "our DFT code", "energy_above_hull_meV_per_atom": 0, "magnetic_order": "none"}, "notes_on_the_results": {"notes": ["The highest energy at which K 3p holds most of the states is −11.04 eV, and the next band begins 3.15 eV above that."]}, "run_times": {"this_property": ["Our DFT code, r²SCAN single point with density of states (13 atoms, 108 k-points, 1,014-point k-mesh for the density of states): 25 s on 16 vCPUs (Intel Xeon)."]}}